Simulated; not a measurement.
{"formula": "Ca2Sb2S5", "space_group": "P2_1/c", "property": "Seebeck coefficient against doping and temperature", "of": {"carriers": "electrons"}, "method": {"name": "Boltzmann equation at a constant relaxation time, on r²SCAN's bands with spin–orbit coupling and without rVV10", "program": "The DFT code and BoltzTraP2 26.3.1", "known_error": "In our only tests with gaps over 1 eV in r²SCAN, on three oxides and TiCoSb, whose gaps reach 2.2 eV, it fell short of all 14 measured coefficients, typically by a third. Our checks add no k-points between the lines that a note describes, so a value can occasionally be off by several times what they show, above all where many bands cross near an edge, as in a supercell."}, "notes": ["Each mass is that of one parabolic band with as many electrons and the same conductivity or Seebeck coefficient.", "While one sign of carrier conducts, the coefficient depends on how the relaxation time changes with energy, and not on its length. The second set of values has scattering in proportion to the density of states, which in doped crystals missed measurements by more, nearly always falling short, and sometimes had the wrong sign.", "The highest power factor is sought among the dopings of 10¹⁷ to 10²¹ per cm³ that give the coefficient the carriers' own sign, and leave the Fermi level within 0.5 eV of the gap.", "Doping only moves the Fermi level in the static crystal's bands, which is crude at 10²¹ per cm³. Phonon drag and polarons are left out, and whether the crystal can be so doped or so heated isn't calculated.", "The remaining notes are on the crystal's structure and ground state.", "The gap in r²SCAN+rVV10 is typically 20 to 30% too narrow, by our tests."], "caution": "Some of these results are doubtful; see the notes after them.", "structure": {"cell": {"a": 15.04, "b": 5.689, "c": 11.33, "beta": 111.17}, "sites": [["Ca", "4e", 0.1059, 0.2211, 0.3068], ["Ca", "4e", 0.3342, 0.231, 0.1672], ["Sb", "4e", 0.124, 0.7421, 0.5721], ["Sb", "4e", 0.3846, 0.6596, 0.9467], ["S", "4e", 0.0976, 0.7225, 0.2754], ["S", "4e", 0.1209, 0.191, 0.0633], ["S", "4e", 0.2983, 0.7309, 0.1581], ["S", "4e", 0.3044, 0.2206, 0.4033], ["S", "4e", 0.4998, 0.0111, 0.6534]], "relaxed_in": "r²SCAN+rVV10", "starting_structure": "a measured one from the Crystallography Open Database"}, "values": {"net_doping_per_cm3": [1e+18, 1e+19, 1e+20, 1e+21], "seebeck_coefficient_microvolt_per_K": {"300 K": [-551, -353, -162, -13], "600 K": [-605, -406, -206, -32], "900 K": [-632, -434, -234, -59]}, "seebeck_coefficient_with_scattering_by_density_of_states_microvolt_per_K": {"300 K": [-530, -333, -158, 45], "600 K": [-607, -409, -213, 37], "900 K": [-627, -429, -228, 9]}, "seebeck_coefficient_by_axis_microvolt_per_K": {"best conducting": {"300 K": [-557, -359, -166, 0], "600 K": [-606, -407, -206, -15], "900 K": [-629, -430, -229, -40]}, "second": {"300 K": [-489, -291, -102, -70], "600 K": [-587, -390, -208, -116], "900 K": [-683, -486, -301, -153]}, "third": {"300 K": [null, null, null, -198], "600 K": [null, null, null, -233], "900 K": [null, null, null, -226]}}, "conductivity_over_relaxation_time_1e18_per_ohm_m_s": {"300 K": [0.071, 0.71, 7.1, 43], "600 K": [0.068, 0.68, 6.7, 42], "900 K": [0.062, 0.62, 6.1, 40]}, "conductivity_over_relaxation_time_by_axis_1e18_per_ohm_m_s": {"best conducting": {"300 K": [0.19, 2.0, 20, 110], "600 K": [0.19, 1.9, 19, 110], "900 K": [0.17, 1.7, 17, 100]}, "second": {"300 K": [0.019, 0.19, 1.4, 23], "600 K": [0.013, 0.13, 1.1, 20], "900 K": [0.013, 0.12, 1.2, 19]}, "third": {"300 K": [null, null, null, 0.27], "600 K": [null, null, null, 0.48], "900 K": [null, null, null, 0.59]}}, "undoped_seebeck_coefficient_microvolt_per_K": {"900 K": -277}, "undoped_seebeck_coefficient_with_scattering_by_density_of_states_microvolt_per_K": {"900 K": -304}, "undoped_seebeck_coefficient_by_axis_microvolt_per_K": {"best conducting": {"900 K": -822}, "second": {"900 K": 841}, "third": {"900 K": null}}, "undoped_conductivity_over_relaxation_time_1e18_per_ohm_m_s": {"900 K": 0.00035}, "undoped_conductivity_over_relaxation_time_by_axis_1e18_per_ohm_m_s": {"best conducting": {"900 K": 0.00071}, "second": {"900 K": 0.00034}, "third": {"900 K": 3.1e-06}}, "undoped_carriers_of_each_sign_per_cm3": {"900 K": 3500000000000000.0}, "fermi_level_above_the_conduction_band_bottom_eV": {"300 K": [-0.1, -0.04, 0.03, 0.32], "600 K": [-0.26, -0.14, 0.0, 0.3], "900 K": [-0.42, -0.24, -0.05, 0.27]}, "conductivity_mass_in_electron_masses": {"300 K": [0.4, 0.39, 0.4, 0.65], "600 K": [0.41, 0.41, 0.42, 0.66], "900 K": [0.45, 0.45, 0.46, 0.71]}, "seebeck_mass_in_electron_masses": {"300 K": [1.6, 1.6, 1.5, 0.42], "600 K": [1.2, 1.2, 1.1, 0.53], "900 K": [0.98, 0.97, 0.92, 0.67]}, "highest_power_factor_over_relaxation_time_1e10_W_per_m_K2_s": {"300 K": 19, "600 K": 29, "900 K": 36}, "doping_at_that_power_factor_per_cm3": {"300 K": 1e+20, "600 K": 1e+20, "900 K": 2e+20}, "seebeck_coefficient_at_that_power_factor_microvolt_per_K": {"300 K": -162, "600 K": -182, "900 K": -187}, "gap_of_these_bands_eV": 1.72}, "ground_state": {"method": "r²SCAN+rVV10", "program": "dft", "energy_above_hull_meV_per_atom": 1, "magnetic_order": "none"}, "notes_on_the_results": {"notes": ["The bands have a gap of 1.72 eV, against a gap of 1.77 eV without spin–orbit coupling.", "The sums count the calculated bands' states within 1.2 eV of the band edges, with BoltzTraP2's limit on the Fermi function's argument (fd._FD_XMAX) set to 60. For the second set, our script finds the mean squared velocity at each energy in bins of 0.005 meV, on up to eight randomly shifted k-meshes.", "BoltzTraP2 interpolated the bands from 817 k-points that symmetry leaves distinct, and misses further points near the edges by about 1 meV. The crystal's lattice planes lie up to 14.0 Å apart, so each k-point near a band edge was put on a line of 16 across the zone, at right angles to those planes. As a check, the sums were repeated with lines of half as many, and with a Fourier series that is smoother from one line to the next, each time with other random shifts. That changes the given tables of Seebeck coefficients and conductivities by 5% or less, with a coefficient's size taken as at least 86 μV/K and at most 500. Any that it changes by over 5%, or doesn't give, is null, as is an axis's coefficient wherever its conductivity is. So is any mass or power factor that rests on one, or itself changes by over 10%, or whose best doping isn't settled.", "The undoped values hang on the gap, and the coefficient above all on the assumption that electrons and holes have the same relaxation time. At 900 K they hold only for a perfect crystal, since a real one's defects can outnumber so few carriers. At 300 and 600 K so few carriers cross the gap that they aren't given.", "The values without an axis are for grains of all orientations side by side. In so low a symmetry the axes are the conductivity's principal ones, which are found anew at each doping and temperature. It can conduct under 5% as well along the third as it does at best, so the coefficient there is of little use."]}, "run_times": {"this_property": ["r²SCAN single point (36 atoms, 12 k-points): 28 s on 4 vCPUs (AMD EPYC).", "r²SCAN single point (36 atoms, 48 k-points): 23 s on 16 vCPUs (AMD EPYC).", "r²SCAN single point with band energies, 6 runs (36 atoms, 12 k-points): from 13 s (bands at 10 k-points) to 52 s (bands at 60 k-points) on 16 vCPUs (AMD EPYC), summing to 2.6 min.", "r²SCAN+SOC single point with band energies, 3 runs (36 atoms, 12 k-points): from 52 s (bands at 18 k-points) to 2.5 min (bands at 72 k-points) on 16 vCPUs (AMD EPYC), summing to 5.6 min.", "r²SCAN+SOC single point with band energies, 2 runs (36 atoms, 12 k-points): 10 s (bands at 107 k-points) and 10 s (bands at 101 k-points) on one H100 GPU.", "r²SCAN+SOC single point with band energies, 4 runs (36 atoms, 12 k-points): from 3.6 min (bands at 121 k-points) to 22 min (bands at 122 k-points) on 16 vCPUs (Intel Xeon), summing to 47 min.", "BoltzTraP2, band interpolation and Boltzmann transport, 3 runs (36 atoms, 21 bands): from 21 s to 30 s (both of those: 817 irreducible k-points) on 4 vCPUs (AMD EPYC), summing to 76 s.", "Together these used 15 vCPU-hours and 20 s of an H100."]}}